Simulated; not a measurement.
{"formula": "Li4Be3(AsO4)3Cl", "space_group": "P-43n", "property": "phonon spectrum", "method": {"name": "harmonic phonons by finite displacements in r²SCAN", "program": "The DFT code for the forces and phonopy 4.13 for the interpolation, with our own scripts for the force constants and sums", "known_error": "In our tests of r²SCAN on insulators without moments, the highest optical frequency at Γ, without any longitudinal shift, was typically 1.3% from the measured one (91 crystals) and the entropy at 298 K 1.2% (62), with nine in ten within about 6 and 4%, but one soft polar mode was 30% too low."}, "notes": ["The force constants are from frozen waves at 4 distinct wavevectors, on a superlattice that is at least 16 Å across.", "The LO–TO splitting is from Born charges and ε∞ found by perturbation theory with r²SCAN.", "The optical frequencies at Γ are without the shift of the longitudinal modes.", "The sums over the modes are given whether or not the crystal survives to each temperature, and leave out anharmonicity and thermal expansion.", "An instability between the calculated wavevectors could be missed, as could a weak one to a uniform strain.", "The Debye temperature is that of a Debye spectrum with the same mean frequency, and can lie far from the usual one, which rests on the sound waves.", "The dispersion's lines are in the reciprocal axes of the conventional cell, and run from Γ up to the wave that doubles the primitive cell. A point with * is interpolated, which is least sure for the lowest branches, and can make a real mode imaginary. At ζ = 0 the longitudinal modes have their shift for that direction. Only the lowest and the highest modes are listed, and … stands for the rest.", "The remaining notes are on the crystal's structure and ground state.", "The gap in r²SCAN is typically 20 to 30% too narrow, by our tests."], "values": {"has_imaginary_modes": false, "highest_frequency_cm-1": 948, "optical_frequencies_at_gamma_cm-1": [112, 112, 112, 116, 116, 116, 127, 127, 127, 131, 131, 131, 166, 166, 166, 166, 166, 172, 172, 172, 173, 185, 185, 185, 195, 195, 195, 246, 246, 246, 264, 264, 264, 277, 277, 277, 277, 277, 279, 301, 301, 301, 307, 307, 307, 320, 320, 320, 328, 345, 345, 345, 350, 350, 358, 358, 358, 375, 375, 375, 380, 380, 386, 389, 389, 389, 405, 405, 429, 434, 434, 434, 442, 442, 442, 476, 476, 476, 478, 478, 478, 508, 508, 508, 517, 517, 539, 544, 555, 555, 555, 576, 576, 697, 697, 707, 707, 707, 726, 726, 726, 736, 744, 744, 744, 765, 765, 765, 768, 768, 768, 829, 834, 834, 834, 839, 839, 839, 848, 848, 848, 850, 850, 850, 868, 901, 901, 913, 913, 913, 926, 926, 937, 937, 937], "highest_longitudinal_frequency_at_gamma_cm-1": 948, "frequencies_at_zone_boundary_cm-1": {"X": [75, 75, 78, 78, 104, 104, 121, 121, 121, 121, 122, 122, 123, 123, 140, 140, 144, 144, 160, 160, 172, 172, 181, 181, 190, 190, 198, 198, 206, 206, 253, 253, 257, 257, 259, 259, 271, 271, 277, 277, 282, 282, 294, 294, 306, 306, 308, 308, 325, 325, 326, 326, 334, 334, 351, 351, 360, 360, 368, 368, 372, 372, 375, 375, 385, 385, 398, 398, 403, 403, 407, 407, 414, 414, 452, 452, 464, 464, 466, 466, 476, 476, 477, 477, 509, 509, 516, 516, 535, 535, 552, 552, 560, 560, 573, 573, 698, 698, 712, 712, 718, 718, 722, 722, 736, 736, 744, 744, 769, 769, 772, 772, 774, 774, 832, 832, 834, 834, 838, 838, 849, 849, 850, 850, 851, 851, 882, 882, 907, 907, 917, 917, 927, 927, 932, 932, 944, 944], "M": [75, 75, 81, 83, 97, 104, 112, 112, 117, 120, 125, 128, 128, 130, 142, 142, 148, 150, 164, 164, 166, 166, 173, 173, 173, 197, 198, 198, 218, 218, 242, 248, 252, 262, 262, 264, 264, 272, 276, 276, 279, 286, 293, 304, 306, 312, 317, 317, 324, 324, 326, 330, 336, 346, 349, 350, 350, 358, 364, 364, 370, 370, 380, 382, 384, 384, 385, 394, 394, 395, 399, 416, 426, 430, 430, 433, 459, 459, 464, 474, 475, 475, 481, 481, 503, 530, 530, 530, 533, 538, 546, 555, 556, 556, 565, 572, 697, 699, 710, 710, 721, 722, 725, 727, 727, 733, 738, 751, 753, 753, 774, 774, 786, 786, 829, 832, 834, 834, 834, 837, 847, 847, 853, 853, 857, 857, 889, 889, 900, 900, 913, 916, 926, 928, 928, 930, 946, 946], "R": [100, 100, 100, 100, 100, 100, 112, 112, 112, 112, 112, 112, 115, 115, 115, 115, 165, 165, 165, 165, 165, 165, 177, 177, 177, 177, 188, 188, 250, 250, 254, 254, 254, 254, 254, 254, 269, 269, 269, 269, 269, 269, 313, 313, 313, 313, 313, 313, 340, 340, 340, 340, 340, 340, 343, 343, 366, 366, 366, 366, 366, 366, 370, 370, 370, 370, 389, 389, 389, 389, 389, 389, 449, 449, 449, 449, 449, 449, 451, 451, 475, 475, 475, 475, 534, 534, 534, 534, 534, 534, 557, 557, 557, 557, 557, 557, 708, 708, 708, 708, 708, 708, 738, 738, 738, 738, 738, 738, 753, 753, 753, 753, 794, 794, 832, 832, 832, 832, 832, 832, 848, 848, 848, 848, 872, 872, 899, 899, 899, 899, 899, 899, 933, 933, 933, 933, 933, 933]}, "dispersion_cm-1": {"(ζ, 0, 0)": {"ζ = 0": [0, 0, 0, 112, 112, 112, 116, 116, 117, 127, 127, 129, 131, 131, 131, 165, 165, 166, 166, 167, 172, 172, 172, 173, 185, 185, 185, 195, 195, 196, "…", 901, 901, 913, 913, 913, 926, 926, 937, 937, 937, 948], "ζ = 1/4*": [40, 40, 58, 104, 104, 110, 116, 116, 117, 124, 126, 126, 130, 134, 134, 152, 155, 155, 161, 164, 168, "…", 926, 927, 935, 935, 940, 947], "ζ = 1/2": [75, 75, 78, 78, 104, 104, 121, 121, 121, 121, 122, 122, 123, 123, 140, 140, 144, 144, 160, 160, 173, 173, 181, 181, 190, 190, 198, 198, 206, 206, "…", 907, 907, 917, 917, 927, 927, 932, 932, 944, 944]}, "(ζ, ζ, 0)": {"ζ = 0": [0, 0, 0, 112, 112, 112, 116, 116, 117, 127, 127, 129, 131, 131, 131, 165, 165, 166, 166, 167, 172, 172, 172, 173, 185, 185, 185, 195, 195, 196, "…", 901, 901, 913, 913, 913, 926, 926, 937, 937, 937, 948], "ζ = 1/4*": [44, 55, 87, 94, 102, 108, 113, 116, 116, 120, 122, 126, 130, 130, 138, "…", 927, 933, 933, 941, 946], "ζ = 1/2": [75, 75, 81, 83, 97, 104, 112, 112, 117, 120, 125, 128, 128, 130, 142, 142, 148, 150, 164, 164, "…", 926, 927, 928, 930, 946, 946]}, "(ζ, ζ, ζ)": {"ζ = 0": [0, 0, 0, 112, 112, 112, 116, 116, 117, 127, 127, 129, 131, 131, 131, 165, 165, 166, 166, 167, 172, 172, 172, 173, 185, 185, 185, 195, 195, 196, "…", 901, 901, 913, 913, 913, 926, 926, 937, 937, 937, 948], "ζ = 1/4*": [58, 58, 96, 96, 102, 106, 112, 112, 119, 121, 122, 122, 126, 131, 131, 141, 141, 162, 162, 165, 174, 174, 174, "…", 912, 912, 929, 929, 933, 933, 940, 941], "ζ = 1/2": [100, 100, 100, 100, 100, 100, 112, 112, 112, 112, 112, 112, 115, 115, 115, 115, 165, 165, 165, 165, 165, 165, 177, 177, 177, 177, 188, 188, 250, 250, 254, 254, 254, 254, 254, 254, 269, 269, 269, 269, 269, 269, 313, 313, 313, 313, 313, 313, 340, 340, 340, 340, 340, 340, 343, 343, 366, 366, 366, 366, 366, 366, 370, 370, 370, 370, 389, 389, 389, 389, 389, 389, "…", 832, 832, 832, 832, 832, 832, 848, 848, 848, 848, 872, 872, 899, 899, 899, 899, 899, 899, 933, 933, 933, 933, 933, 933]}}, "density_of_states": {"bin_width_cm-1": 50, "percent_of_modes": [0, 3, 9, 8, 2, 8, 9, 11, 4, 6, 5, 4, 0, 1, 7, 4, 7, 4, 7]}, "mean_frequency_cm-1": 467, "mean_frequency_by_element_cm-1": {"Li": 377, "Be": 673, "As": 339, "O": 506, "Cl": 132}, "debye_temperature_of_the_mean_frequency_K": 896, "widest_gap_cm-1": 121, "branch_groups": [{"branches": 42, "range_cm-1": [0, 286], "kinetic_energy_percent": {"O": 52, "As": 26, "Cl": 14}}, {"branches": 42, "range_cm-1": [293, 492], "kinetic_energy_percent": {"Li": 48, "O": 39}}, {"branches": 12, "range_cm-1": [503, 576], "kinetic_energy_percent": {"O": 79, "Li": 12}}, {"branches": 18, "range_cm-1": [697, 794], "kinetic_energy_percent": {"Be": 67, "O": 29}}, {"branches": 6, "range_cm-1": [829, 839], "kinetic_energy_percent": {"O": 82, "As": 16}}, {"branches": 12, "range_cm-1": [847, 917], "kinetic_energy_percent": {"O": 83, "As": 14}}, {"branches": 6, "range_cm-1": [926, 948], "kinetic_energy_percent": {"O": 68, "Be": 24}}], "zero_point_energy_meV_per_atom": 86.9, "vibrational_free_energy_meV_per_atom": {"50 K": 87, "100 K": 86, "200 K": 79, "298 K": 67, "600 K": -3, "1000 K": -148}, "vibrational_entropy_J_per_K_mol_atoms": {"50 K": 0.8, "100 K": 3.2, "200 K": 9.3, "298 K": 15.0, "600 K": 28.7, "1000 K": 40.4}, "isochoric_heat_capacity_J_per_K_mol_atoms": {"50 K": 1.9, "100 K": 5.7, "200 K": 12.2, "298 K": 16.5, "600 K": 22.0, "1000 K": 23.8}, "isochoric_specific_heat_at_298_K_J_per_g_K": 0.748, "mean_on_site_force_constant_N_per_m": {"Li": 62, "Be": 260, "As": 847, "O": 312, "Cl": 42}, "rms_displacement_along_one_axis_at_298_K_Å": {"Li": 0.114, "Be": 0.082, "As": 0.07, "O": 0.089, "Cl": 0.123}, "rms_displacement_along_one_axis_at_0_K_Å": {"Li": 0.084, "Be": 0.059, "As": 0.035, "O": 0.056, "Cl": 0.063}}, "structure": {"cell": {"a": 8.226}, "sites": [["Li", "8e", 0.171, 0.171, 0.171], ["Be", "6c", 0.25, 0.5, 0], ["As", "6d", 0.25, 0, 0.5], ["O", "24i", 0.0948, 0.3588, 0.6356], ["Cl", "2a", 0, 0, 0]], "relaxed_in": "r²SCAN", "starting_structure": "a measured one from the Crystallography Open Database"}, "ground_state": {"method": "r²SCAN", "program": "dft", "energy_above_hull_meV_per_atom": 0, "magnetic_order": "none"}, "notes_on_the_results": {"notes": ["The zone's boundary is listed only where a wave doubles the cell. The softest mode there has 45% of its kinetic energy on As, 36% on O and 11% on Cl, and moves the atoms mostly across the wavevector. Cl moves furthest."]}, "run_times": {"this_property": ["r²SCAN single point (46 atoms, 16 k-points): 25 s on 4 vCPUs (AMD EPYC).", "r²SCAN single point, 56 runs: from 11 s (46 atoms, 16 k-points) to 28 s (92 atoms, 8 k-points) on 16 vCPUs (AMD EPYC), summing to 20 min.", "r²SCAN DFPT permittivity and Born charges with their ground state (46 atoms, 3×3×3 k-mesh, further k-points of its own for the field's response): 25 s on 16 vCPUs (AMD EPYC).", "phonopy, phonon spectrum and thermal properties from given force constants (46 atoms): 6 s on 4 vCPUs (AMD EPYC).", "phonopy, phonon density of states from given force constants (46 atoms): 4 s on 4 vCPUs (AMD EPYC).", "phonopy, phonon dispersion from given force constants (46 atoms): 3 s on 4 vCPUs (AMD EPYC).", "Together these used 5.4 vCPU-hours."]}}